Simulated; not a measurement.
{"formula": "GaP", "crystal": "GaP", "space_group": "F-43m", "property": "how much a point defect lowers the lattice thermal conductivity", "of": {"defect": "B on Ga's site", "site": "4a (0, 0, 0)", "charge": 0, "unpaired_electrons": 0, "guest's_distance_from_that_site_in_r²SCAN_Å": 0.0, "masses_amu": {"B": 10.8, "Ga": 69.7}, "1e20_per_cm3_as_percent_of_the_atoms": 0.2}, "series": ["Defects on Ga's site in GaP, at a charge of 0, as scatterers of heat", "B on Ga's site in GaP, at each charge, as a scatterer of heat", "B on Ga's site in different crystals, at a charge of 0, as a scatterer of heat"], "method": {"programs": "VASP 6.6.1 for the forces, phono3py 4.13 for three-phonon scattering and the Boltzmann equation, FourPhonon 1.3 for four-phonon scattering, and our own scripts for the sum over the three lowest branches, isotope scattering (by Tamura's formula), relaxations, force constants and T-matrix", "steps": ["The defect's spin and starting structure were taken from a separate search of ours in VASP, among several structures. By that search's energies in r²SCAN, set against HSE06's band edges, this is its stable charge for Fermi levels from 0 to 2.26 eV above the valence-band top, in a gap of 2.26 eV.", "It was relaxed in r²SCAN in supercells of 64 and 216 sites, and from r²SCAN's structure in HSE06 and in PBEsol in 64, each at that method's own lattice constants. Since one k-point can distort a defect in the small supercell, r²SCAN relaxed it there with 4 symmetric ones, and the force that one alone then leaves was taken out of the other two methods' relaxations. Its distances and stretching constants are given for the large supercell in r²SCAN, and for the small one in the other two.", "In each of those, force constants were calculated for the guest and its first neighbours, and for any far-moved or spin-bearing atoms and their neighbours, by moves of ±0.02 Å, with symmetry used for equivalent atoms. In r²SCAN's small supercell that was done for the nearest 17 atoms, out to about the second neighbours, and every method takes the outer ones' part from there. HSE06 and PBEsol take the change from the small supercell to the large one from r²SCAN. Further out, to about 11 Å, the change in the force constants comes from the defect's strain and the pure crystal's third-order constants.", "Each phonon's rate of scattering is the T-matrix's, which holds to all orders for one defect in an endless crystal (after Mingo and others, 2010). It's averaged over the defect's orientations, multiplied by the concentration, and added to the phonon's other rates. A rate that is given for a frequency is a weighted mean over the phonons within about 12% of it, each scaled to it as the fourth power (or within about 20% and as the square, for the pure crystal's). So near a sharp resonance it can be far from the rate at that very frequency. Mass and bonds interfere, so their separate parts don't add up to the whole. A resonance here is a frequency at which one scattering channel's phase shift rises through an odd multiple of π/2, where that channel scatters as strongly as it can. It may be sharp or very broad, and is counted only if the shift goes on by at least 0.1π before it falls back. The shifts are found with the crystal's spectrum smoothed over about 0.2% of its highest frequency, so a resonance that needs a sharper feature of that spectrum, such as a flat band's edge, isn't counted. In 200 tests on coarser grids of frequencies and wavevectors, 96% gave the same result within 3%. In the others the lowest resonance moved by up to 60%, or was found on only one grid.", "The pure crystal was relaxed in each method, at 0 K and with no thermal expansion. HSE06's was relaxed in r²SCAN with the hybrid's change in the forces and stress added, as found in a supercell of 64 atoms.", "Its harmonic force constants come from moving each atom by ±0.02 Å, in r²SCAN in a supercell of 216 atoms. HSE06's and PBEsol's are those, plus the method's own difference from r²SCAN in 64 atoms. Each supercell has one k-point, away from Γ, and a cutoff of 420 eV. The host's Ga has its d shell in the PAW core. The dipoles' long-range part has VASP's Born charges in PBEsol, and the electronic permittivity in r²SCAN from our DFT code. It's multiplied by 1.02 in HSE06 and 0.89 in PBEsol, as fitted to their distant force constants.", "Its third- and fourth-order constants were fitted to the forces in small, randomly shaken supercells, in r²SCAN and in PBEsol. HSE06 has no fit of its own. It takes r²SCAN's, with the third order multiplied by 1.01, the ratio of the two methods' cubic forces in one shaken supercell.", "The conductivity is the lattice's alone, with three-phonon, four-phonon and natural isotope scattering, and is a mean over directions unless one is named. Relaxation times were summed over a mesh of 29,791 wavevectors, except in the three lowest branches, which our own script summed over 6,000 distinct ones that crowd towards Γ. There the three- and four-phonon rates are interpolated, with the three-phonon ones near Γ calculated on meshes two and four times as fine. For longer waves than were calculated, both are taken to fall as the square of the frequency. What the full solution of the Boltzmann equation adds to the relaxation times' result was taken from a mesh of 9,261 wavevectors, and the tunnelling between branches was added."], "known_error": "This method missed our pass mark against measurements at 300 K. For 11 impurities that give few free carriers, r²SCAN's added thermal resistivity is typically off by a factor of 1.6, either way, where the mark was 1.5. The worst three are off by 2.5 to 3, and the conductivity itself typically by 22%. Of 21 pairs of their samples that differ clearly, 15 are in the right order. A twelfth impurity gave no result. The change in the force constants is cut off beyond the nearest atoms, in every method alike. Against r²SCAN's own forces for a frozen sound wave, on ten dopants, that put the bonds' part of the scattering off by about 10% in the middle of the acoustic band, and by a typical factor of 1.5 (2.7 at worst) at the lowest frequencies tested, either way. Against published calculations of 12 defects, r²SCAN's added resistivity is within 40% for nine. For three shallow dopants it's about two to four times smaller than theirs, which we haven't explained."}, "results": {"r²SCAN": {"mean_conductivity_at_300_K_W_per_m_K": {"pure": 103, "1e17 per cm³": 103, "1e18 per cm³": 102, "1e19 per cm³": 94.2, "1e20 per cm³": 60.6, "1e21 per cm³": 24.2}, "defects_per_cm3_that_lower_it_by": {"a tenth": 1.2e+19, "half": 1.6e+20}, "with_1e20_defects_per_cm3": {"fall_at_300_K_percent": 41, "added_thermal_resistivity_at_300_K_m_K_per_kW": 6.8, "conductivity_at_300_K_with_part_of_the_scattering_W_per_m_K": {"the change of mass alone": 70.2, "the change of the bonds alone": 74.7}, "other_conductivities_W_per_m_K": {"at 200 K": {"pure": 173, "with_defects": 86.8}, "at 400 K": {"pure": 71.1, "with_defects": 46.9}, "at 600 K": {"pure": 42.1, "with_defects": 31.8}, "with boundaries that limit free paths to 20 nm, at 300 K": {"pure": 8.03, "with_defects": 6.52}, "with boundaries that limit free paths to 100 nm, at 300 K": {"pure": 22.3, "with_defects": 15.3}, "with boundaries that limit free paths to 1000 nm, at 300 K": {"pure": 58.9, "with_defects": 35.1}}, "below_which_half_of_the_heat_is_carried_by_relaxation_times_at_300_K": {"frequency_THz": {"pure": 2.1}, "free_path_nm": {"pure": 770}}, "mean_scattering_rates_of_phonons_at_300_K_per_ns": {"0.5 THz": {"by_the_defects": 0.01, "by_their_mass_alone": 0.0064, "by_their_bonds_alone": 0.0036, "in_the_pure_crystal": 0.77}, "1 THz": {"by_the_defects": 0.17, "by_their_mass_alone": 0.1, "by_their_bonds_alone": 0.062, "in_the_pure_crystal": 5.0}, "1.5 THz": {"by_the_defects": 1.0, "by_their_mass_alone": 0.56, "by_their_bonds_alone": 0.41, "in_the_pure_crystal": 3.6}, "2 THz": {"by_the_defects": 4.1, "by_their_mass_alone": 2.0, "by_their_bonds_alone": 2.1, "in_the_pure_crystal": 3.9}, "3 THz": {"by_the_defects": 33, "by_their_mass_alone": 15, "by_their_bonds_alone": 26, "in_the_pure_crystal": 28}, "4 THz": {"by_the_defects": 76, "by_their_mass_alone": 64, "by_their_bonds_alone": 55, "in_the_pure_crystal": 160}}}, "lowest_resonance": "none up to 4.2 THz, below which over 90% of the pure crystal's heat is carried", "the_guest's_neighbours": [{"to": "4 P", "distance_Å": 2.07, "stretching_constant_eV_per_Å2": 4.5}], "Ga's_neighbours_in_the_pure_crystal": [{"to": "4 P", "distance_Å": 2.37, "stretching_constant_eV_per_Å2": 6.4}], "principal_stiffnesses_against_moving_that_atom_alone_eV_per_Å2": {"B": [10.9, 10.9, 10.9], "Ga in the pure crystal": [10.9, 10.9, 10.9]}}, "HSE06": {"mean_conductivity_at_300_K_W_per_m_K": {"pure": 113, "1e17 per cm³": 113, "1e18 per cm³": 112, "1e19 per cm³": 103, "1e20 per cm³": 64.1, "1e21 per cm³": 25.2}, "defects_per_cm3_that_lower_it_by": {"a tenth": 1.1e+19, "half": 1.4e+20}, "with_1e20_defects_per_cm3": {"fall_at_300_K_percent": 43, "added_thermal_resistivity_at_300_K_m_K_per_kW": 6.8, "conductivity_at_300_K_with_part_of_the_scattering_W_per_m_K": {"the change of mass alone": 75.4, "the change of the bonds alone": 79.5}, "other_conductivities_W_per_m_K": {"at 200 K": {"pure": 189, "with_defects": 91.3}, "at 400 K": {"pure": 78.3, "with_defects": 49.9}, "at 600 K": {"pure": 46.7, "with_defects": 34.3}, "with boundaries that limit free paths to 20 nm, at 300 K": {"pure": 8.41, "with_defects": 6.73}, "with boundaries that limit free paths to 100 nm, at 300 K": {"pure": 23.6, "with_defects": 15.8}, "with boundaries that limit free paths to 1000 nm, at 300 K": {"pure": 63.2, "with_defects": 36.4}}, "below_which_half_of_the_heat_is_carried_by_relaxation_times_at_300_K": {"frequency_THz": {"pure": 2.1}, "free_path_nm": {"pure": 840}}, "mean_scattering_rates_of_phonons_at_300_K_per_ns": {"0.5 THz": {"by_the_defects": 0.01, "by_their_mass_alone": 0.0062, "by_their_bonds_alone": 0.0039, "in_the_pure_crystal": 0.75}, "1 THz": {"by_the_defects": 0.17, "by_their_mass_alone": 0.1, "by_their_bonds_alone": 0.067, "in_the_pure_crystal": 4.4}, "1.5 THz": {"by_the_defects": 1.0, "by_their_mass_alone": 0.54, "by_their_bonds_alone": 0.43, "in_the_pure_crystal": 3.4}, "2 THz": {"by_the_defects": 4.1, "by_their_mass_alone": 1.9, "by_their_bonds_alone": 2.1, "in_the_pure_crystal": 3.5}, "3 THz": {"by_the_defects": 33, "by_their_mass_alone": 15, "by_their_bonds_alone": 26, "in_the_pure_crystal": 24}, "4 THz": {"by_the_defects": 77, "by_their_mass_alone": 64, "by_their_bonds_alone": 58, "in_the_pure_crystal": 120}}}, "lowest_resonance": "none up to 4.2 THz, below which over 90% of the pure crystal's heat is carried", "the_guest's_neighbours": [{"to": "4 P", "distance_Å": 2.07, "stretching_constant_eV_per_Å2": 4.7}], "Ga's_neighbours_in_the_pure_crystal": [{"to": "4 P", "distance_Å": 2.37, "stretching_constant_eV_per_Å2": 6.7}], "principal_stiffnesses_against_moving_that_atom_alone_eV_per_Å2": {"B": [11.7, 11.7, 11.7], "Ga in the pure crystal": [11.3, 11.3, 11.3]}}, "PBEsol": {"mean_conductivity_at_300_K_W_per_m_K": {"pure": 98.3, "1e17 per cm³": 98.2, "1e18 per cm³": 97.3, "1e19 per cm³": 89.2, "1e20 per cm³": 55.8, "1e21 per cm³": 22.8}, "defects_per_cm3_that_lower_it_by": {"a tenth": 1.1e+19, "half": 1.4e+20}, "with_1e20_defects_per_cm3": {"fall_at_300_K_percent": 43, "added_thermal_resistivity_at_300_K_m_K_per_kW": 7.7, "conductivity_at_300_K_with_part_of_the_scattering_W_per_m_K": {"the change of mass alone": 66.6, "the change of the bonds alone": 67.7}, "other_conductivities_W_per_m_K": {"at 200 K": {"pure": 168, "with_defects": 80.6}, "at 400 K": {"pure": 66.4, "with_defects": 42.8}, "at 600 K": {"pure": 38.3, "with_defects": 28.7}, "with boundaries that limit free paths to 20 nm, at 300 K": {"pure": 8.13, "with_defects": 6.41}, "with boundaries that limit free paths to 100 nm, at 300 K": {"pure": 22.0, "with_defects": 14.4}, "with boundaries that limit free paths to 1000 nm, at 300 K": {"pure": 56.3, "with_defects": 31.9}}, "below_which_half_of_the_heat_is_carried_by_relaxation_times_at_300_K": {"frequency_THz": {"pure": 2.0}, "free_path_nm": {"pure": 760}}, "mean_scattering_rates_of_phonons_at_300_K_per_ns": {"0.5 THz": {"by_the_defects": 0.013, "by_their_mass_alone": 0.0077, "by_their_bonds_alone": 0.0054, "in_the_pure_crystal": 0.88}, "1 THz": {"by_the_defects": 0.23, "by_their_mass_alone": 0.13, "by_their_bonds_alone": 0.096, "in_the_pure_crystal": 3.4}, "1.5 THz": {"by_the_defects": 1.5, "by_their_mass_alone": 0.7, "by_their_bonds_alone": 0.68, "in_the_pure_crystal": 3.5}, "2 THz": {"by_the_defects": 6.8, "by_their_mass_alone": 2.6, "by_their_bonds_alone": 4.0, "in_the_pure_crystal": 5.6}, "3 THz": {"by_the_defects": 53, "by_their_mass_alone": 25, "by_their_bonds_alone": 49, "in_the_pure_crystal": 32}, "4 THz": {"by_the_defects": 67, "by_their_mass_alone": 64, "by_their_bonds_alone": 59, "in_the_pure_crystal": 110}}}, "lowest_resonance": "none up to 4 THz, below which over 90% of the pure crystal's heat is carried", "the_guest's_neighbours": [{"to": "4 P", "distance_Å": 2.07, "stretching_constant_eV_per_Å2": 4.8}], "Ga's_neighbours_in_the_pure_crystal": [{"to": "4 P", "distance_Å": 2.37, "stretching_constant_eV_per_Å2": 6.5}], "principal_stiffnesses_against_moving_that_atom_alone_eV_per_Å2": {"B": [11.1, 11.1, 11.1], "Ga in the pure crystal": [10.6, 10.6, 10.6]}}}, "agreement": "At 300 K, 1e20 of these defects per cm³ lower the mean conductivity by 41% in r²SCAN, 43% in HSE06 and 43% in PBEsol. So the methods agree closely on the added resistivity, whose largest value is 1.15 times the smallest. Beside that of the Ga that it replaces, the guest's mean stiffness is the same in r²SCAN, 4% higher in HSE06 and 5% higher in PBEsol. In every method the changes of mass and of the bonds scatter about equally. None of them has a resonance in the range that was searched.", "structure": {"host": {"cell_in_Å": {"r²SCAN": {"a": 5.467}, "HSE06": {"a": 5.463}, "PBEsol": {"a": 5.474}}, "sites_in_r²SCAN": [["Ga", "4a", 0.0, 0.0, 0.0], ["P", "4c", 0.25, 0.25, 0.25]], "starting_structure": "a measured one from the Crystallography Open Database"}, "the_guest's_place_in_r²SCAN_as_fractions_of_the_cell": [0.0, 0.0, 0.0], "nearby_atoms_in_r²SCAN_in_Å_from_the_guest_with_x_along_a_and_y_in_the_plane_of_a_and_b": [["B", 0.0, 0.0, 0.0], ["P", 1.19, 1.19, 1.2], ["P", -1.2, -1.2, 1.2], ["P", -1.2, 1.19, -1.19], ["P", 1.19, -1.2, -1.19], ["Ga", 2.67, 2.67, -0.01], ["Ga", 0.01, 2.67, -2.67], ["Ga", 2.67, 0.01, -2.67], ["Ga", -2.67, -2.67, -0.01], ["Ga", -2.67, -0.01, -2.67], ["Ga", 2.67, -0.01, 2.67], ["Ga", 0.01, -2.67, 2.67], ["Ga", 2.67, -2.67, 0.01], ["Ga", -0.01, -2.67, -2.67], ["Ga", -2.67, 2.67, 0.01], ["Ga", -2.67, 0.01, 2.67], ["Ga", -0.01, 2.67, 2.67]]}, "notes": {"on all the methods": ["These values are for this defect alone, spread at random, with no clusters or precipitates. The higher concentrations may be far more than the crystal can dissolve.", "Spin–orbit coupling is left out.", "In r²SCAN, the added resistivity at 1e20 per cm³ changes by under 0.1% without the finest mesh of wavevectors, by relaxation times, and by 1.3% if the second neighbours' own force constants come from the strain alone.", "The pure crystal's own force constants and scattering rates were calculated once beforehand, in 113 core-hours, which the runs below leave out."]}, "run_times": ["r²SCAN relaxation in VASP, 2 runs (64 to 216 atoms): 296 to 998 s each on 32 vCPUs (AMD EPYC).", "r²SCAN relaxation in VASP (64 atoms): 93 s on 16 vCPUs (Intel Xeon).", "r²SCAN force constants in VASP (64 atoms): 2,337 s on 16 vCPUs (AMD EPYC).", "the change in the force constants, and the supercell's stability, 4 runs: 2 s each on 4 vCPUs (AMD EPYC).", "r²SCAN force constants in VASP, 2 runs (216 atoms): 1,412 to 1,713 s each on 32 vCPUs (AMD EPYC).", "the T-matrix, and the Boltzmann equation in phono3py, 3 runs: 397 to 517 s each on 16 vCPUs (AMD EPYC).", "the scattering's phase shifts, for any resonances, 3 runs: 87 to 98 s each on 16 vCPUs (AMD EPYC).", "HSE06 relaxation in VASP (64 atoms): 411 s on 16 vCPUs (AMD EPYC).", "HSE06 force constants in VASP (64 atoms): 1,015 s on 16 vCPUs (AMD EPYC).", "PBEsol relaxation in VASP (64 atoms): 81 s on 16 vCPUs (AMD EPYC).", "PBEsol force constants in VASP (64 atoms): 162 s on 16 vCPUs (AMD EPYC)."]}